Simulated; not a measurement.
{"formula": "Tl2Mn2CrS6", "space_group": "C2/m", "property": "band gap", "method": {"name": "HSE06, without phonons or spin–orbit coupling", "program": "dft", "known_error": "In our tests HSE06 and r²SCAN disagreed on which magnets are half-metals, as on Co₂MnSi and Co₂FeSi, and we have no test of one spin's gap against measurement."}, "notes": ["HSE06 exaggerates a metal's splitting of the spins, and can make a half-metal of one that really has no such gap, or no moments.", "The calculation keeps the crystal's symmetry, so it could miss a gap that needs orbitals or charges to order, or atoms to pair.", "The remaining notes are on the crystal's structure and ground state.", "Without a U, r²SCAN can turn an insulating sulfide or selenide with moments into a metal, as r²SCAN did GaV₄S₈ in our tests, though most such metals had no gap in HSE06 either.", "r²SCAN can give a metal moments that are too large, or that the real one lacks, and can choose the wrong order."], "values": {"band_gap_eV": 0.0, "gap_of_one_spin_eV": 1.96}, "structure": {"cell": {"a": 6.112, "b": 10.537, "c": 7.701, "beta": 104.97}, "sites": [["Tl", "4g", 0, 0.1651, 0], ["Mn", "4h", 0, 0.3322, 0.5], ["Cr", "2c", 0, 0, 0.5], ["S", "4i", 0.2794, 0, 0.3268], ["S", "8j", 0.2237, 0.1669, 0.6756]], "relaxed_in": "r²SCAN", "starting_structure": "a calculated one from the Alexandria database"}, "ground_state": {"method": "r²SCAN", "program": "dft", "energy_above_hull_meV_per_atom": 5, "band_gap_eV": 0.0, "band_gap_with_spin_orbit_eV": 0.0, "magnetic_order": "ferromagnetic"}, "notes_on_the_results": {"notes": ["It is a half-metal in HSE06: the minority spin has a gap of 1.96 eV, with the Fermi level about 0.5 eV above the gap's lower edge.", "In r²SCAN it is a half-metal too."]}, "run_times": {"this_property": ["HSE06 single point with band energies, 2 runs (11 atoms, 63 k-points, bands at 12 k-points, spin-polarised): 33 to 46 s each on 16 vCPUs (AMD EPYC).", "PBEsol+U single point, 6 runs (11 atoms, 12 k-points, spin-polarised): 6 to 14 s each on 4 vCPUs, summing to 60 s.", "PBEsol+U search for the lowest filling of the orbitals (11 atoms, 12 k-points, spin-polarised, light settings): 14 s on 4 vCPUs (Intel Xeon).", "Together these used 26 vCPU-minutes."]}}